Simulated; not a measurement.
{"material": "amorphous SiO₂/largely crystalline HfO₂ with an oxide layer of 75% Cs and 25% Pb", "family": "dipole layers between amorphous silica and largely crystalline hafnia", "design": {"dopant": "Cs", "codopant": "Pb", "share": 25}, "added_cations_1e14_per_cm2": {"Cs": 5.44, "Pb": 1.81}, "method": "Learned potentials made this structure. NEP89 quenched the two films, and PET-MAD relaxed them, and then, with every mass set to 25 u, melted the middle of the stack at 5000 K, held it at 3200 K for 4.5 ps, cooled it to 1400 K in 9 ps and then to 100 K, and relaxed it. r²SCAN at 500 eV (PAW, Γ point, dipole correction) then relaxed it for up to 12 steps, towards 0.12 eV/Å. Atoms tagged 0 stayed where the potentials put them, and those tagged 2 moved as one body. The undoped stacks' and crystalline oxides' values were calculated beforehand in the DFT code, with the same PAW files. A threshold shift is the vacuum step of a blank, which is the same stack with a layer of HfO₂, less this stack's.", "check_against_measurements": "This method missed its check: for six elements, differences between mean shifts were 0.32 V off, where 0.25 was allowed and predicting no change gives 0.44. That supports a large change's direction, and not its size. The other quantities are unchecked. No measured shift was compared for Cs. No measured shift was compared for Pb.", "limits": "There is no silicon channel, gate metal or fixed charge, and the layer was put at the interface by hand. The potentials have no explicit long-range electrostatics. PET-MAD's energies favour large dipoles more than r²SCAN's do, so it probably exaggerates differences between layers. The slab's free faces can set its gap. The melt's height is fixed by an assumed volume for each oxide, which the added thickness mostly repeats.", "note": "This is one small glass. Its step scatters from glass to glass by 0.6 to 1.2 V, depending on the layer, so only the mean of many is a prediction. A state's shares are as the DFT code divides it among the atoms, and another division would give other shares.", "zero_of_the_shifts": "The blank only adds HfO₂ to HfO₂, which should shift nothing, yet its vacuum step lies 0.26 ± 0.05 V from that of the stack with no layer, for an unknown cause. So the zero of these shifts is unsure by about that much, and those from the blank were mostly more negative than the measured ones.", "threshold_shift_of_all_cells_V": {"mean": -2.036, "standard_error": 0.105, "cells": 127, "mean_from_the_stack_with_no_layer": -1.767}, "r2SCAN": {"vacuum_step_hafnia_less_silica_eV": -0.144, "slab_gap_eV": 3.056, "highest_filled_state_shares": {"Si": 0.0, "O": 0.9, "Hf": 0.05, "Pb": 0.0, "Cs": 0.04}, "lowest_empty_state_shares": {"Si": 0.03, "O": 0.37, "Hf": 0.01, "Pb": 0.52, "Cs": 0.08}, "threshold_shift_V": -1.4, "largest_force_left_eV_per_angstrom": 0.276, "dopants": {"Cs": {"effective_coordination_number": 4.9, "oxygen_bond_angstrom": 3.017, "share_of_its_oxygens_on_Si": 0.62, "share_of_its_oxygens_on_Hf": 0.38}, "Pb": {"effective_coordination_number": 2.37, "oxygen_bond_angstrom": 2.184, "share_of_its_oxygens_on_Si": 0.6, "share_of_its_oxygens_on_Hf": 0.4}}, "Si_O_Si_bridges": 46, "oxygens_on_one_Si": 5, "O_O_bonds": 0}, "structure_from_the_learned_potentials": {"cell_angstrom": [10.5, 10.5, 30.0], "elements": "Si O Si Si Si O O O O Si O O Si O O O O O Si O O Si O O Si Si O Si O Si O O O O Si O O Si O Si O O O Si Si O Si Si Si O Si O O O Si O O O O O O O O Si O O O O O Si O O Hf O Hf O O O O O O Hf O O O Hf Hf O Hf O O Hf Hf Hf O O Hf O Hf O O Hf Hf Hf O Hf O O O Hf O O Hf Hf Hf O O O O O O Hf O O Hf O O O O O O O O O O Hf O O Hf Hf O O O O O Pb Pb O Cs Cs Cs Cs O O O Cs Cs", "tags": "0000100111000100000111001101100111011011100001101100001110011011110010002212121222122121222221112111211221222211221221211221112222211111121111111111111111111", "positions_angstrom": [[8.664, 9.329, 6.118], [10.185, 8.838, 6.057], [7.684, 6.596, 5.971], [7.259, 2.282, 8.397], [7.954, 8.541, 11.502], [2.057, 10.131, 6.039], [5.978, 1.662, 7.604], [2.334, 5.91, 11.151], [4.119, 7.597, 11.853], [2.784, 2.352, 8.984], [9.453, 3.037, 5.124], [3.985, 9.291, 7.514], [4.941, 5.082, 6.144], [8.489, 10.032, 11.629], [10.035, 4.465, 7.374], [1.264, 8.725, 8.103], [8.048, 9.364, 7.638], [1.68, 3.224, 8.171], [7.469, 8.053, 8.438], [4.566, 10.205, 12.634], [3.518, 7.352, 9.305], [1.634, 0.702, 11.28], [6.226, 5.941, 5.628], [8.746, 0.332, 5.508], [5.186, 4.398, 9.092], [3.748, 6.529, 10.672], [8.416, 2.32, 7.282], [9.043, 0.859, 10.799], [4.113, 3.22, 9.21], [5.539, 1.998, 6.058], [4.389, 0.881, 5.787], [0.022, 5.794, 12.198], [0.405, 7.666, 10.321], [7.929, 1.388, 9.583], [3.386, 0.126, 6.829], [3.426, 9.882, 14.975], [0.383, 5.015, 9.755], [2.026, 5.938, 5.992], [0.123, 1.208, 11.332], [4.973, 9.014, 11.676], [6.676, 3.698, 9.094], [6.88, 1.986, 5.135], [7.811, 8.13, 5.37], [4.512, 8.522, 8.816], [0.859, 4.606, 8.288], [9.913, 10.162, 9.56], [3.61, 0.461, 13.774], [1.22, 8.806, 6.482], [0.735, 6.173, 10.811], [4.897, 5.392, 10.384], [9.922, 4.499, 5.745], [8.8, 5.603, 5.349], [1.813, 5.718, 7.593], [5.887, 7.891, 8.297], [9.234, 6.148, 13.205], [4.069, 1.912, 14.201], [6.44, 8.514, 12.081], [4.932, 5.23, 7.748], [3.539, 5.602, 5.526], [1.827, 9.779, 10.513], [2.186, 0.585, 12.816], [0.9, 5.006, 5.228], [4.848, 9.451, 10.114], [0.629, 9.135, 9.554], [7.927, 7.977, 9.976], [8.72, 7.558, 12.515], [4.967, 3.49, 5.834], [1.839, 7.519, 5.739], [9.766, 6.468, 14.669], [8.409, 1.913, 5.711], [7.998, 6.759, 7.586], [3.024, 1.074, 8.072], [6.195, 5.238, 23.35], [7.307, 3.488, 23.059], [4.515, 10.49, 20.754], [10.028, 10.485, 22.862], [0.661, 5.234, 21.19], [7.638, 1.739, 24.873], [8.659, 1.732, 21.085], [4.829, 1.735, 24.825], [10.027, 3.481, 22.858], [3.531, 10.485, 24.448], [8.39, 3.329, 19.105], [2.059, 10.484, 23.056], [7.308, 10.49, 23.06], [1.938, 8.72, 19.651], [0.943, 1.735, 23.339], [3.092, 3.51, 19.14], [0.945, 8.735, 23.341], [2.387, 8.736, 24.871], [2.386, 1.738, 24.864], [8.783, 3.485, 24.446], [0.945, 5.234, 23.34], [9.727, 3.509, 20.684], [8.355, 7.108, 19.02], [3.074, 6.976, 19.197], [6.196, 8.739, 23.348], [3.383, 1.728, 20.958], [9.675, 7.009, 20.661], [8.628, 8.752, 20.892], [4.779, 10.488, 22.865], [4.554, 6.952, 20.745], [1.928, 5.247, 19.647], [8.782, 10.487, 24.448], [7.64, 5.236, 24.876], [1.913, 1.744, 19.606], [10.081, 1.736, 24.818], [4.829, 5.237, 24.824], [2.057, 6.985, 23.058], [6.193, 1.738, 23.349], [5.843, 6.952, 19.25], [3.375, 8.748, 21.028], [3.532, 6.984, 24.45], [3.529, 3.485, 24.448], [9.72, 10.461, 20.708], [10.026, 6.984, 22.858], [4.829, 8.735, 24.821], [3.122, 10.442, 19.075], [2.386, 5.235, 24.87], [5.864, 3.373, 19.213], [5.908, 1.748, 21.257], [8.785, 6.986, 24.449], [7.639, 8.742, 24.875], [0.642, 3.488, 19.192], [4.565, 3.516, 20.734], [3.356, 5.225, 21.03], [4.778, 6.986, 22.865], [10.081, 5.233, 24.814], [4.778, 3.485, 22.866], [2.058, 3.487, 23.053], [10.081, 8.73, 24.817], [7.05, 5.151, 17.261], [0.665, 8.742, 21.2], [5.895, 8.782, 21.1], [0.689, 1.738, 21.173], [7.068, 8.725, 19.318], [5.87, 5.2, 21.162], [7.307, 6.989, 23.065], [7.207, 1.752, 19.676], [7.138, 5.267, 19.15], [0.649, 10.462, 19.217], [8.319, 0.057, 19.144], [8.658, 5.248, 20.75], [0.616, 7.02, 19.195], [6.521, 8.931, 17.333], [4.933, 10.371, 16.954], [6.964, 3.358, 12.138], [8.528, 2.045, 11.906], [9.324, 3.951, 16.253], [9.631, 8.541, 16.767], [6.405, 7.015, 15.06], [1.455, 8.27, 13.53], [5.797, 0.192, 19.225], [2.424, 1.897, 10.495], [8.146, 4.961, 13.176], [4.678, 3.66, 16.514], [1.691, 3.489, 13.134]]}, "structure_after_r2SCAN": {"cell_angstrom": [10.5, 10.5, 30.0], "elements": "Si O Si Si Si O O O O Si O O Si O O O O O Si O O Si O O Si Si O Si O Si O O O O Si O O Si O Si O O O Si Si O Si Si Si O Si O O O Si O O O O O O O O Si O O O O O Si O O Hf O Hf O O O O O O Hf O O O Hf Hf O Hf O O Hf Hf Hf O O Hf O Hf O O Hf Hf Hf O Hf O O O Hf O O Hf Hf Hf O O O O O O Hf O O Hf O O O O O O O O O O Hf O O Hf Hf O O O O O Pb Pb O Cs Cs Cs Cs O O O Cs Cs", "tags": "0000100111000100000111001101100111011011100001101100001110011011110010002212121222122121222221112111211221222211221221211221112222211111121111111111111111111", "positions_angstrom": [[8.664, 9.329, 6.118], [10.185, 8.838, 6.057], [7.684, 6.596, 5.971], [7.259, 2.282, 8.397], [7.906, 8.554, 11.525], [2.057, 10.131, 6.039], [5.978, 1.662, 7.604], [2.318, 5.909, 11.141], [4.136, 7.584, 11.826], [2.801, 2.366, 8.969], [9.453, 3.037, 5.124], [3.985, 9.291, 7.514], [4.941, 5.082, 6.144], [8.567, 10.0, 11.653], [10.035, 4.465, 7.374], [1.264, 8.725, 8.103], [8.048, 9.364, 7.638], [1.68, 3.224, 8.171], [7.469, 8.053, 8.438], [4.307, 10.184, 12.57], [3.517, 7.35, 9.296], [1.55, 0.779, 11.169], [6.226, 5.941, 5.628], [8.746, 0.332, 5.508], [5.193, 4.404, 9.088], [3.728, 6.515, 10.66], [8.416, 2.32, 7.282], [8.996, 0.818, 10.733], [4.145, 3.21, 9.166], [5.539, 1.998, 6.058], [4.389, 0.881, 5.787], [-0.045, 5.802, 12.178], [0.395, 7.647, 10.313], [7.873, 1.347, 9.566], [3.386, 0.126, 6.829], [3.195, 10.254, 14.926], [0.366, 5.004, 9.751], [2.026, 5.938, 5.992], [0.06, 1.363, 11.056], [4.899, 9.045, 11.648], [6.692, 3.703, 9.093], [6.88, 1.986, 5.135], [7.811, 8.13, 5.37], [4.512, 8.522, 8.816], [0.859, 4.606, 8.288], [9.837, 10.086, 9.529], [3.396, 0.656, 13.578], [1.22, 8.806, 6.482], [0.724, 6.156, 10.82], [4.896, 5.392, 10.373], [9.922, 4.499, 5.745], [8.8, 5.603, 5.349], [1.813, 5.718, 7.593], [5.887, 7.891, 8.297], [9.109, 6.092, 13.143], [3.983, 2.095, 13.82], [6.397, 8.699, 12.104], [4.932, 5.23, 7.748], [3.539, 5.602, 5.526], [1.753, 9.823, 10.481], [1.93, 0.663, 12.75], [0.9, 5.006, 5.228], [4.819, 9.48, 10.089], [0.591, 9.107, 9.543], [7.864, 7.986, 9.998], [8.619, 7.552, 12.555], [4.967, 3.49, 5.834], [1.839, 7.519, 5.739], [9.641, 6.24, 14.627], [8.409, 1.913, 5.711], [7.998, 6.759, 7.586], [3.024, 1.074, 8.072], [4.755, 5.5, 22.852], [5.866, 3.75, 22.562], [3.107, 10.74, 20.238], [8.588, 10.748, 22.364], [-0.749, 5.494, 20.693], [6.197, 2.001, 24.376], [7.236, 2.002, 20.629], [3.388, 1.997, 24.328], [8.587, 3.743, 22.36], [2.09, 10.747, 23.951], [6.981, 3.595, 18.662], [0.618, 10.746, 22.559], [5.868, 10.752, 22.562], [0.548, 8.994, 19.182], [-0.497, 1.997, 22.841], [1.689, 3.762, 18.634], [-0.495, 8.997, 22.844], [0.946, 8.998, 24.374], [0.946, 2.0, 24.367], [7.342, 3.747, 23.949], [-0.495, 5.496, 22.842], [8.331, 3.761, 20.212], [6.999, 7.301, 18.576], [1.689, 7.248, 18.685], [4.756, 9.001, 22.85], [1.97, 2.013, 20.503], [8.301, 7.242, 20.189], [7.234, 9.005, 20.388], [3.339, 10.75, 22.368], [3.159, 7.227, 20.226], [0.523, 5.51, 19.146], [7.342, 10.75, 23.951], [6.199, 5.498, 24.378], [0.53, 1.992, 19.141], [8.64, 1.998, 24.32], [3.389, 5.499, 24.326], [0.617, 7.247, 22.56], [4.752, 2.001, 22.851], [4.467, 7.241, 18.721], [1.973, 8.991, 20.55], [2.091, 7.246, 23.952], [2.088, 3.747, 23.951], [8.321, 10.74, 20.21], [8.585, 7.246, 22.36], [3.389, 8.997, 24.324], [1.662, 10.739, 18.703], [0.946, 5.497, 24.372], [4.456, 3.64, 18.733], [4.472, 1.978, 20.746], [7.345, 7.248, 23.952], [6.199, 9.004, 24.377], [-0.767, 3.76, 18.703], [3.133, 3.777, 20.233], [1.947, 5.494, 20.517], [3.338, 7.248, 22.367], [8.64, 5.496, 24.317], [3.338, 3.748, 22.368], [0.618, 3.749, 22.555], [8.641, 8.993, 24.32], [5.738, 5.367, 16.814], [-0.75, 9.006, 20.703], [4.486, 9.04, 20.615], [-0.74, 1.989, 20.675], [5.757, 8.946, 18.872], [4.457, 5.478, 20.643], [5.867, 7.251, 22.567], [5.802, 2.018, 19.219], [5.76, 5.507, 18.725], [-0.786, 10.718, 18.703], [6.919, 0.36, 18.686], [7.249, 5.491, 20.31], [-0.766, 7.258, 18.719], [5.672, 9.142, 16.824], [4.812, 11.016, 16.357], [6.825, 3.294, 12.002], [8.44, 1.978, 11.89], [8.047, 3.991, 16.045], [8.501, 8.488, 16.296], [5.184, 7.247, 14.875], [1.26, 8.298, 13.747], [4.394, 0.377, 18.668], [2.46, 1.918, 10.473], [8.055, 4.898, 12.93], [3.356, 3.988, 16.064], [0.228, 3.092, 13.38]]}, "run_times": ["melt and quench of 2 cells with the learned potential PET-MAD, 64 runs (157 atoms): 2,016 to 4,639 s each on 4 vCPUs (AMD EPYC, Intel Xeon).", "r²SCAN relaxation, 127 runs (157 atoms): 111 to 1,214 s each on 16 vCPUs (AMD EPYC, Intel Xeon).", "HSE06 single point, 4 runs (157 atoms): 427 to 659 s each on 16 vCPUs (AMD EPYC)."]}